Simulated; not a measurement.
{"formula": "BaCrS3", "space_group": "Pnma", "property": "magnetic moments under pressure", "method": {"name": "r²SCAN, from cells of slightly less and more volume with the shape and atoms relaxed, at 0 K", "program": "dft", "known_error": "In our tests of r²SCAN on three strongly magnetic metals, the net moment's fall with pressure was within 12% of the measured one in two of them, but three times too small in YFe₂, and in 29 crystals whose d ln m/d ln V was 1 or more, another meta-GGA found no magnetic order in half, and typically differed by a factor of two in the rest."}, "notes": ["The remaining notes are on the crystal's structure and ground state.", "Without a U, r²SCAN can turn an insulating sulfide or selenide with moments into a metal, as r²SCAN did GaV₄S₈ in our tests, though most such metals had no gap in HSE06 either.", "r²SCAN can give a metal moments that are too large, or that the real one lacks, and can choose the wrong order."], "values": {"log_moment_slope_with_log_volume": 0.45, "hydrostatic_bulk_modulus_GPa": 48.4}, "structure": {"cell": {"a": 5.743, "b": 6.818, "c": 11.295}, "sites": [["Ba", "4c", 0.2485, 0.25, 0.0865], ["Cr", "4c", 0.0466, 0.25, 0.7326], ["S", "4c", 0.2968, 0.25, 0.582], ["S", "8d", 0.2152, 0.5105, 0.3326]], "relaxed_in": "r²SCAN", "starting_structure": "a calculated one from the Open Quantum Materials Database"}, "ground_state": {"method": "r²SCAN", "program": "dft", "energy_above_hull_meV_per_atom": 86, "magnetic_order": "antiferromagnetic"}, "notes_on_the_results": {"notes": ["With 2% less and more volume (steps of 0.02 in ln V), and the shape and atoms relaxed, in the same magnetic order, the pressure changes by +1.02 and −0.91 GPa, which is a bulk modulus of 48.4 GPa. Each 1% of volume changes a by 0.38%, b by 0.38% and c by 0.24%.", "The integral of the spin density's size, which is 0.61 μB per atom, changes by −0.92% when squeezed and by +0.87% when stretched, so d ln m/d ln V is 0.45."]}, "run_times": {"this_property": ["r²SCAN relaxation in a fixed cell, 6 runs (20 atoms, 180 k-points, spin-polarised): from 38 s (4 steps) to 2.7 min (6 steps) on 16 vCPUs, summing to 10 min."]}}